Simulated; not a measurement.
{"formula": "Sc3Ti", "space_group": "Pmm2", "property": "orbital make-up of the electronic states", "method": {"name": "r²SCAN, with Löwdin's projections of the states", "program": "our DFT code", "known_error": "In our tests on 61 crystals, our DFT code and VASP agreed within 0.05 eV on a centre and 1 point on a share nine times in ten, but another choice of orbitals often changes a share by 10 to 60% of itself, and typically moves a centre by 0.1 eV, or by 0.3 for an early metal's d and 0.7 for a metal's p."}, "notes": ["Our DFT code projects the states on free atoms' orbitals, made orthogonal by Löwdin's method, and our own script averages over energy, so counts and shares are approximate.", "A shell's centre is the mean energy of the middle 80% of its filled states, over all its element's atoms, and its marks are the means around their 10% and 90% points. Its count includes its share of the bonds, so a formally empty shell has one too.", "Energies are from the Fermi level, and states are counted down to −17 eV. A shell may have gaps between its marks, so its centre is a mean and needn't be a level. Weight in a distant band can pull a mark far out, and the centre too.", "Densities of states are of both spins, and are converged to about 5%, except beside narrow peaks and in dips. Those at the Fermi level are averaged over about 0.1 eV, so beside a steep edge they take in its tail.", "The rest of the states lies in shells that aren't named, such as most elements' outer s, or in no orbital, as between the atoms. Most metals' empty p shells aren't projected on, so their neighbours' counts and shares take in part of that weight.", "The d shell of Sc is wide enough to take in part of the neighbours' states, so its weight in the filled states and at the Fermi level can be too high.", "The remaining notes are on the crystal's structure and ground state.", "r²SCAN can give a metal moments that are too large, or that the real one lacks, and can choose the wrong order."], "caution": "The crystal's structure or ground state is in some doubt; see the notes after the results.", "structure": {"cell": {"a": 3.26, "b": 5.106, "c": 5.542}, "sites": [["Sc", "1a", 0, 0, 0], ["Sc", "1b", 0, 0.5, 0.3305], ["Sc", "1c", 0.5, 0, 0.5096], ["Ti", "1d", 0.5, 0.5, 0.8367]], "relaxed_in": "r²SCAN", "starting_structure": "a calculated one from the Alexandria database"}, "values": {"filled_shells": {"Sc 3d": {"electrons_per_atom": 1.9, "centre_eV": -0.91, "lower_mark_eV": -2.0, "upper_mark_eV": -0.2}, "Ti 3d": {"electrons_per_atom": 2.9, "centre_eV": -0.84, "lower_mark_eV": -1.8, "upper_mark_eV": -0.3}}, "states_at_the_fermi_level_per_eV_per_atom": 1.04, "mean_states_per_eV_per_atom_in_ranges_from_the_fermi_level": {"−1.5 to 0 eV": 1.35, "−0.3 to 0 eV": 1.11, "0 to 0.3 eV": 0.93, "0 to 1.5 eV": 1.47}, "shares_at_the_fermi_level_percent": {"Sc 3d": 64, "Ti 3d": 19, "the rest": 17}, "states_at_the_fermi_level_per_eV_per_atom_of_its_element": {"Sc 3d": 0.89, "Ti 3d": 0.8}}, "ground_state": {"method": "r²SCAN", "program": "our DFT code", "energy_above_hull_meV_per_atom": 83, "magnetic_order": "antiferromagnetic"}, "notes_on_the_results": {"notes": ["Within 1.5 eV of the Fermi level the density of states, per eV and atom and averaged over about 0.1 eV, is highest (2.26) at +1.40 eV. Within 1.5 eV of the Fermi level it is lowest (0.89) at the lower end of that range.", "The remaining notes are on the crystal's structure and ground state.", "In its magnetic order, a distortion shifts atoms by up to 0.03 Å, which is averaged out in the structure that is given."]}, "run_times": {"this_property": ["Our DFT code, r²SCAN single point with density of states (16 atoms, 252 k-points, 1,452-point k-mesh for the density of states, spin-polarised): 5.4 min on 16 vCPUs (Intel Xeon)."]}}